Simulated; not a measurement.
{"formula": "LaMn2Al10", "space_group": "Cmcm", "property": "magnetic moments under pressure", "method": {"name": "r²SCAN, from cells of slightly less and more volume with the shape and atoms relaxed, at 0 K", "program": "dft", "known_error": "In our tests of r²SCAN on three strongly magnetic metals, the net moment's fall with pressure was within 12% of the measured one in two of them, but three times too small in YFe₂, and in 29 crystals whose d ln m/d ln V was 1 or more, another meta-GGA found no magnetic order in half, and typically differed by a factor of two in the rest."}, "notes": ["The remaining notes are on the crystal's structure and ground state.", "r²SCAN can give a metal moments that are too large, or that the real one lacks, and can choose the wrong order."], "structure": {"cell": {"a": 9.107, "b": 10.352, "c": 9.2}, "sites": [["La", "4c", 0, 0.1197, 0.25], ["Mn", "8d", 0.25, 0.25, 0], ["Al", "8e", 0.231, 0, 0], ["Al", "8f", 0, 0.1633, 0.6003], ["Al", "8f", 0, 0.3785, 0.0475], ["Al", "8g", 0.1495, 0.6274, 0.25], ["Al", "8g", 0.2333, 0.3643, 0.25]], "relaxed_in": "r²SCAN", "starting_structure": "a guess, made by putting other elements into another crystal's structure, and relaxing or resizing it with learned potentials"}, "values": {"log_moment_slope_with_log_volume": 1.79, "hydrostatic_bulk_modulus_GPa": 85.5}, "ground_state": {"method": "r²SCAN", "program": "dft", "energy_above_hull_meV_per_atom": 0, "magnetic_order": "antiferromagnetic"}, "notes_on_the_results": {"notes": ["With 2% less and more volume (steps of 0.02 in ln V), and the shape and atoms relaxed, in the same magnetic order, the pressure changes by +1.79 and −1.63 GPa, which is a bulk modulus of 85.5 GPa. Each 1% of volume changes a by 0.32%, b by 0.32% and c by 0.36%.", "The integral of the spin density's size, which is 0.54 μB per atom, changes by −3.64% when squeezed and by +3.50% when stretched, so d ln m/d ln V is 1.79."]}, "run_times": {"this_property": ["r²SCAN relaxation in a fixed cell, 6 runs (52 atoms, 120 k-points, spin-polarised): from 64 s (2 steps) to 2.3 min (4 steps) on 16 vCPUs (AMD EPYC), summing to 9.1 min."]}}